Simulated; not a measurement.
{"formula": "LaZnAsO", "space_group": "P4/nmm", "property": "doping limits", "method": {"name": "r²SCAN supercells of the charged native defects, at one k-point, corrected for their size, and set against HSE06's band edges", "program": "VASP 6.6.1, with our DFT code for the band edges and the permittivity, and pydefect 0.10.1 for the correction", "known_error": "Where two crystals' limits differed by 0.75 eV or more, the one with the lower value had reached the higher measured carrier density in 26 of 26 p-type pairs, mostly against three oxides, and 36 of 47 n-type ones, and in wide gaps the limits can be too hopeful by 0.7 eV or more."}, "notes": ["The limits are from vacancies of La, Zn, As and O; interstitial La, Zn, As and O; the antisites O on As, O on La, O on Zn, As on La, As on Zn, La on O, La on As, La on Zn, Zn on O, Zn on As, As on O and Zn on La. Net charges are in brackets, with any spin. With its electrons paired, each is taken at its usual charges, or, if it has none, at growing charges of both signs, up to one that is too great for it, and beyond 4 only as far as its ions' full charges lead. Unpaired electrons are tried where one of those states has a level for them. A listed state needn't be the defect's stable one anywhere in the gap, and at a high charge may include carriers that the host traps beside it. The supercell has 64 atoms, and its images lie 11.6 Å apart. There, at one mean-value k-point, away from Γ, VASP relaxed 136 defect structures with PBEsol, and then, with r²SCAN, each defect's best at each charge that it held. A relaxation stops, often at its first step in the second functional, once it is predicted to gain under 4 meV more in the first or 8 meV in the second, and that gain is counted. One that runs out of steps may have up to 50 meV left. The size correction (after Kumagai and Oba) uses a static permittivity of 20 to 26 by axis.", "A limit is the Fermi level at which the first of these native defects costs nothing, and says nothing of whether a dopant dissolves or is shallow."], "structure": {"origin_choice": 2, "cell": {"a": 4.09, "c": 9.109}, "sites": [["La", "2c", 0.25, 0.25, 0.3662], ["Zn", "2a", 0.75, 0.25, 0], ["As", "2c", 0.25, 0.25, 0.8314], ["O", "2b", 0.75, 0.25, 0.5]], "relaxed_in": "r²SCAN", "starting_structure": "a calculated one from the Materials Project"}, "values": {"host_band_gap_eV": 1.31, "p_type_limit_above_valence_band_eV": -0.87, "n_type_limit_below_conduction_band_eV": 0.2, "growth_for_these_limits": "the best for each doping"}, "ground_state": {"method": "r²SCAN", "program": "our DFT code", "energy_above_hull_meV_per_atom": 0, "magnetic_order": "none"}, "notes_on_the_results": {"notes": ["Aligned by the mean electrostatic potential, HSE06's valence-band top lies 0.22 eV below r²SCAN's, and its conduction-band bottom 0.21 eV above r²SCAN's, whose gap is 0.88 eV with the supercell's settings. The chemical potentials are bounded by the crystal's competing phases, calculated in our DFT code with r²SCAN at 0 K, and by O₂ at 1000 K and 1 bar, with free energies from CODATA and the NIST-JANAF tables. Any lower form of its own formula is ignored.", "p-type limit: −0.87 eV, counted from the valence-band top into the gap, and so inside the band. Only with the Fermi level there would the O vacancy (2+) cost nothing. This is in the growth that favours p-type doping most, with chemical potentials, counted from the elements at 0 K, of −4.95 eV for La, −0.44 eV for Zn, −0.12 eV for As and −2.83 eV for O, in equilibrium with solid La₂O₃ from the Materials Project, solid ZnAs₂ from the Materials Project and solid ZnO from the Materials Project.", "In that growth, with the Fermi level at the valence-band top, the formation energies, in the order in which the donors would pin it, are 1.73 eV for the O vacancy (2+), 2.73 eV for Zn on As (3+), 3.93 eV for O on Zn (4+), 2.01 eV for interstitial Zn (2+), 3.40 eV for interstitial As (3+), 2.31 eV for Zn on As (2+, spin 1/2), 3.67 eV for O on Zn (3+, spin 1/2), 1.23 eV for O on As (+), 1.30 eV for As on Zn (+), 1.38 eV for the As vacancy (+), 6.54 eV for La on As (4+), 3.48 eV for interstitial As (2+, spin 1/2), 8.75 eV for La on O (5+), 4.26 eV for Zn on O (2+), 9.03 eV for La on O (4+, spin 1/2), 2.26 eV for the O vacancy (+, spin 1/2), 6.99 eV for La on As (3+, spin 1/2), 7.20 eV for interstitial La (3+), 4.88 eV for O on Zn (2+), 2.52 eV for Zn on As (+), 9.64 eV for La on O (3+), 3.47 eV for interstitial As (+), 7.62 eV for La on As (2+), 7.70 eV for interstitial La (2+, spin 1/2), 4.21 eV for La on Zn (+), 8.40 eV for interstitial La (+) and 8.54 eV for La on As (+, spin 1/2). Where a defect costs more at a greater charge, by these energies it never takes that charge with the Fermi level in the gap. Around the O vacancy (2+), its 4 nearest La (at first 2.38 Å away) move about 0.25 Å outwards, and its 4 nearest O (at first 2.89 Å away) move about 0.15 Å inwards.", "n-type limit: 0.20 eV, counted from the conduction-band bottom into the gap. With the Fermi level there, the Zn vacancy (2−) costs nothing. By HSE06's edges that is too near the edge to tell whether n-type doping is hindered. This is in the growth that favours n-type doping most, with chemical potentials, counted from the elements at 0 K, of −3.48 eV for La, 0.00 eV for Zn, −0.53 eV for As and −4.34 eV for O, in equilibrium with elemental Zn, solid LaZn₃As₃ (structure by analogy) and solid LaZn₁₃ from the Materials Project.", "In that growth, with the Fermi level at the conduction-band bottom, the formation energies, in the order in which the acceptors would pin it, are −0.41 eV for the Zn vacancy (2−), 1.69 eV for the La vacancy (3−), 1.79 eV for the As vacancy (3−), 1.84 eV for Zn on As (3−), 2.74 eV for O on Zn (4−), 1.81 eV for the As vacancy (2−, spin 1/2), 1.90 eV for Zn on As (2−, spin 1/2), 2.10 eV for O on Zn (2−), 6.26 eV for O on La (5−), 2.83 eV for interstitial O (2−), 4.38 eV for interstitial As (3−), 4.70 eV for O on La (3−), 1.60 eV for Zn on La (−), 3.73 eV for interstitial As (2−, spin 1/2), 1.99 eV for Zn on As (−, spin 1), 2.00 eV for the As vacancy (−), 4.68 eV for As on La (2−), 10.05 eV for La on As (4−), 2.92 eV for interstitial As (−), 8.84 eV for La on As (3−, spin 3/2), 3.85 eV for As on O (−), 4.05 eV for As on La (−, spin 1/2), 8.55 eV for La on As (2−) and 7.61 eV for La on As (−, spin 1/2). Where a defect costs more at a greater charge, by these energies it never takes that charge with the Fermi level in the gap. Around the Zn vacancy (2−), its 4 nearest As (at first 2.56 Å away) move about 0.05 Å outwards, and its 4 nearest Zn (at first 2.89 Å away) move about 0.2 Å inwards.", "The As vacancy (3+), the As vacancy (2+), O on La (+), O on Zn (+), As on La (2+), As on La (+), As on Zn (3+), As on Zn (2+), La on As (6+), La on As (5+), Zn on O (4+), Zn on O (3+), Zn on As (5+), Zn on As (4+) and O on La (−) are left out, since each doesn't hold that charge here, and takes electrons from the valence band or from distant atoms. La on O (+), interstitial O (−), As on La (4−), As on La (3−), La on O (−), Zn on O (2−) and Zn on O (−) are left out, since each doesn't hold that charge here, and gives electrons to the conduction band or to distant atoms. Whether a defect holds a charge was tested only in PBEsol or r²SCAN, so a state that is left out might be held with the Fermi level between r²SCAN's band edge and HSE06's. Both limits lie beyond r²SCAN's own band edges, so such a state could pin the Fermi level sooner. One of the runs for O on La (3−) gave no usable energy, so a cheaper form may have been missed. A hole or an electron in a wide orbital that is made of a band's own states is taken to move with that band's edge from r²SCAN to HSE06. The formation energies above include that change, which is 0.43 eV for interstitial As (+), 0.43 eV for O on Zn (2+), 0.43 eV for O on Zn (4+), 0.22 eV for O on Zn (3+, spin 1/2), 0.43 eV for Zn on As (3+), 0.43 eV for interstitial As (3−), 0.21 eV for interstitial As (2−, spin 1/2), 0.43 eV for La on As (2−), 0.43 eV for La on As (4−) and 0.21 eV for La on As (3−, spin 3/2). Far inside a band, a charge state that wasn't calculated can form first. So may one that the defect doesn't hold at the band's edge. Such a limit can therefore be too hopeful, by up to about 1 eV.", "The remaining notes are on the crystal's structure and ground state.", "At its size, the gap in r²SCAN is typically 20 to 40% too narrow, by our tests, and can be under half the real one."]}, "run_times": {"this_property": ["Our DFT code, r²SCAN single point (8 atoms, 64 k-points): 7 s on 4 vCPUs (AMD EPYC).", "Our DFT code, HSE06 single point with band energies (8 atoms, 147 k-points, bands at 3 k-points): 74 s on 16 vCPUs (AMD EPYC).", "Our DFT code, r²SCAN single point with band energies (8 atoms, 128 k-points, bands at 4 k-points): 8 s on 4 vCPUs (AMD EPYC).", "Our DFT code, r²SCAN DFPT Γ-point phonons, permittivity and Born charges with their ground state (8 atoms, 144 k-points, 1,152-point k-mesh for the density and further k-points of its own for the field's response): 57 s on 16 vCPUs (AMD EPYC).", "pydefect, finite-size charge corrections, 190 runs: 2 to 5 s each on 4 vCPUs (AMD EPYC), summing to 7.2 min.", "Its runs, timed or not, include those on the perfect crystal, and any on an element, but not those behind its hull of competing phases."]}}